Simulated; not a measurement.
{"defect": "interstitial H", "place": "0.7 Å into the Si₀.₂₅Ge₀.₇₅ from interface 2, relaxed Si₀.₂₅Ge₀.₇₅(001) under SiO₂", "stack": "SiO₂ on relaxed Si₀.₂₅Ge₀.₇₅(001)", "series": ["interstitial H in a stack of SiO₂ on relaxed Si₀.₂₅Ge₀.₇₅(001), by its depth at interface 2, relaxed Si₀.₂₅Ge₀.₇₅(001) under SiO₂"], "model": "The clean cell has 212 atoms and is 11.2 × 11.2 Å in the plane. It repeats 18 Å of Si₀.₂₅Ge₀.₇₅ and 12 Å of amorphous SiO₂, with no vacuum. In the plane the Si₀.₂₅Ge₀.₇₅ has r²SCAN's lattice constant (a = 5.611 Å). The alloy is ordered, but its atoms that bond to the film's anions are all Si, and those that bear H are Ge. Its band edges are those of a 16-atom cell of another order, which in r²SCAN lay within 0.06 eV (about 10% of the gap) of the mean of six random 64-atom ones. The film is one small, fully bonded network of about 2.2 g/cm³, which stands in for the glass. The channel's atoms with one, two and three bonds to O number 5, 2 and 1 at interface 1, and 4, 3 and 2 at interface 2. The cell has the bonds of a model of SiO₂ on relaxed Si₀.₅Ge₀.₅(001). That is one of 48 networks that were annealed by switching bonds under a model of springs, with four H atoms on chosen sorts of site. The learned potential PET-MAD relaxed the lowest, and r²SCAN chose among eight for a low energy, a clean gap, a small field in the channel and a usual density. The cell was aged until 47 anneals and pushes with PET-MAD proposed nothing that r²SCAN put 0.01 eV lower. r²SCAN then relaxed its atoms and its period. A real interface has many local structures, and this is only one. The alloy's order has two planes of pure Ge and two of half Ge in turn, which a trend with depth will follow.", "method": "Plane-wave PAW DFT in our DFT code, with waves that fade out about a cutoff of 510 eV and end at 561, the one k-point (¼, ¼, ¼) and 0.01 eV of Gaussian smearing. The meta-GGA r²SCAN and the screened hybrid HSE06 each relaxed all the atoms, at a fixed lattice. The learned potential PET-MAD, which knows no charge, relaxed 80 starts near this site and proposed 32 forms. Rough neutral single points, and then the relaxed states' orbitals, suggested which charges could be stable with the Fermi level between about -1.6 and 2.5 eV on HSE06's scale below. No charge past ±4 was tried, nor past ±2 in a cell that differs from the clean one only by an O atom or an added H. r²SCAN relaxed the likeliest forms, and some that were built by rule, with the charge +1, 0 or −1. In each charge that it held, it also relaxed any new form among the lowest two that another learned potential found from those forms and 32 or more distortions. That search had two rounds, whose starts and forms are counted together, repeats included. The second had more and other distortions, and handed up to twice as many forms to r²SCAN. A state had counted only by a dangling bond that the defect had made further out, so its charge and those beside it then had two more rounds of the search from distortions. HSE06 relaxed the lowest of them and further starts, with the charge +1, 0 or −1. Each charge's lowest state was then solved again, in every functional, with a free spin and a search for lower electronic states. A charge counts only if it stays at the defect. Its periodic images are removed by this study's own solution of Komsa and Pasquarello's model, with a Gaussian charge and a fitted dipole between layers of calculated permittivity, lined up at the far atoms. As a check, HSE06 relaxed each state again in a cell of twice the area, without that search. A layer's band edges are calculated apart, in the same functional on a k-mesh, and lined up by the potential at its inner atoms. They are the bulk material's, and lack a thin layer's confinement, though a monolayer's are those of the lone sheet. A crystal's have r²SCAN's shift from spin–orbit coupling, which nothing else has, and a glass's lie in the tails of its bands. No energy has vibrations or temperature.", "known_errors": "Against 10 measured levels of dangling bonds at Si and SiC under SiO₂, HSE06 was 0.58 eV off on average (28% of the gap). That failed our check, as it did no better between like cases than predicting no change. On Si its +1/0 levels were on average 0.31 eV too low (28%), and its 0/−1 levels 0.13 eV too high (12%). On SiC those of a C adatom over a second-layer C, which may not be the measured centre, were 2.01 eV too high (62%). Against 46 measured levels of main-group defects in bulk crystals, placed in the middle of such stacks' channels, HSE06 gave a value for 43, and was 0.13 eV off on average (7% of the gap). That missed our marks, but beat predicting no change between like cases. Against 24 measured levels of transition metals placed likewise, HSE06 was 0.18 eV off on average (13% of the gap). That passed our check. Against 9 measured levels in insulators, which are less surely assigned, HSE06 gave a value for 7, and was 0.54 eV off on average (8% of the insulator's calculated gap), mostly too low. That missed our marks, but beat predicting no change between like cases. Against 36 measured valence offsets at insulators, HSE06 was 0.73 eV off on average (36% of their size), mostly too low. That missed our marks, but beat predicting no change between like cases. HSE06's isotropic hyperfine couplings were a median of 22% from 9 measured ones. That missed our marks, but beat predicting no change between like cases. This stack's HSE06 barrier for electrons from Si₀.₂₅Ge₀.₇₅ into amorphous SiO₂, as a mean over its interfaces, is 0.81 eV (26%) under one laboratory's measurement. A 4×4 k-mesh moved r²SCAN's formation energies of seven defects by up to 0.03 eV (about 1%) in a stack on Si that is 12 Å wide, and a Si vacancy's by 0.18 eV (about 5%) in one of 11 Å. The search for forms had one round unless the method says two, and it can miss a lower one, above all in a glass. After one round, a harder search put some charge over 0.1 eV lower in r²SCAN in 18 of 70 random defects, by 0.55 eV on average (19% of those formation energies) and up to 1.3. After two, a third round did so in 8 of 50 others, by 0.47 eV on average (23% of those formation energies) and up to 1.0. A state with fewer than two unpaired electrons had our DFT code's light search for lower electronic states, and its standard one lowered none of 180 such states. In 139 defects, VASP's r²SCAN levels on the same structures differed by 0.02 eV on average (0.8% of the first layer's HSE06 gap).", "notes": ["In HSE06's charge 0 the defect's rebonding has left Si7 short of a bond, about 5 Å away and 0.8 Å into the Si₀.₂₅Ge₀.₇₅ from interface 2, relaxed Si₀.₂₅Ge₀.₇₅(001) under SiO₂. In charge 0 an unpaired electron is centred there. In HSE06's charge −1 the defect's rebonding has left Ge19 short of a bond, about 5 Å away and 3.3 Å into the Si₀.₂₅Ge₀.₇₅ from interface 2, relaxed Si₀.₂₅Ge₀.₇₅(001) under SiO₂. A carrier on such an atom counts as staying at the defect, but the place given and the model of the images don't follow it there. "], "conventions": "Edges, levels and orbitals count from each functional's own valence edge of Si₀.₂₅Ge₀.₇₅, where that layer comes nearest to the defect. A formation energy has the Fermi level there, and exchanges atoms with H₂ molecules. Atoms keep their numbers in the clean stack. The near atoms' places count from the defect's centre, with z across the layers. Each is at its periodic image nearest that, so a bond may cross the cell's edge. An IAO charge is an atom's charge in our DFT code's intrinsic atomic orbitals. A distortion includes any shift of whole layers against each other, which so small a cell can exaggerate.", "band_edges_eV": {"HSE06": {"Si₀.₂₅Ge₀.₇₅": {"valence": 0.0, "conduction": 0.83}, "amorphous SiO₂": {"valence": -4.38, "conduction": 3.09}}, "HISS": {"Si₀.₂₅Ge₀.₇₅": {"valence": 0.0, "conduction": 1.11}, "amorphous SiO₂": {"valence": -4.92, "conduction": 3.62}}, "TASK": {"Si₀.₂₅Ge₀.₇₅": {"valence": 0.0, "conduction": 0.82}, "amorphous SiO₂": {"valence": -4.14, "conduction": 4.36}}, "r²SCAN": {"Si₀.₂₅Ge₀.₇₅": {"valence": 0.0, "conduction": 0.48}, "amorphous SiO₂": {"valence": -3.74, "conduction": 2.62}}, "G₀W₀ from HSE06, in the bulk crystal, on HSE06's scale, with no like correction to the defect's levels": {"known_error": "G₀W₀'s edges aren't shown to be better than the hybrids'. It has no vertex terms or vibrations, its gap of Si is 1.41 eV, or 26% over the 1.12 measured at room temperature, and a start from r²SCAN made seven crystals' gaps 6 to 15% narrower.", "Si₀.₂₅Ge₀.₇₅": {"valence": -0.53, "conduction": 0.48}}}, "lowest held charges as the Fermi level rises through the gap of Si₀.₂₅Ge₀.₇₅": {"HSE06": ["+1", "−1"], "HISS": ["+1", "0", "−1"], "TASK": ["+1", "0", "−1"], "r²SCAN": ["+1", "0", "−1"]}, "charge_transition_levels": [{"charges": "+1/0", "eV": {"HSE06": 0.28, "HISS": 0.31, "TASK": 0.06, "r²SCAN": 0.03}, "against Si₀.₂₅Ge₀.₇₅": {"in the gap": ["HSE06", "HISS", "TASK", "r²SCAN"]}, "in_HSE06": {"both_charges_can_be_the_lowest": false, "mass_weighted_distortion_angstrom_root_u": 7.8, "note": "The two charges differ in their bonds, so the distortion and any relaxation energy include that rebonding, which may have a barrier.", "from the edges of Si₀.₂₅Ge₀.₇₅, eV": {"over_valence": 0.28, "under_conduction": 0.56}, "from the edges of amorphous SiO₂, eV": {"over_valence": 4.66, "under_conduction": 2.82}, "eV in a cell of twice the area": 0.26}}, {"charges": "+1/−1", "eV": {"HSE06": 0.26, "HISS": 0.44, "TASK": 0.12, "r²SCAN": 0.06}, "against Si₀.₂₅Ge₀.₇₅": {"in the gap": ["HSE06", "HISS", "TASK", "r²SCAN"]}, "in_HSE06": {"both_charges_can_be_the_lowest": true, "mass_weighted_distortion_angstrom_root_u": 9.2, "note": "The two charges differ in their bonds, so the distortion and any relaxation energy include that rebonding, which may have a barrier.", "from the edges of Si₀.₂₅Ge₀.₇₅, eV": {"over_valence": 0.26, "under_conduction": 0.58}, "from the edges of amorphous SiO₂, eV": {"over_valence": 4.64, "under_conduction": 2.84}, "eV in a cell of twice the area": 0.27}}, {"charges": "0/−1", "eV": {"HSE06": 0.24, "HISS": 0.57, "TASK": 0.19, "r²SCAN": 0.09}, "against Si₀.₂₅Ge₀.₇₅": {"in the gap": ["HSE06", "HISS", "TASK", "r²SCAN"]}, "in_HSE06": {"both_charges_can_be_the_lowest": false, "mass_weighted_distortion_angstrom_root_u": 9.6, "note": "The two charges differ in their bonds, so the distortion and any relaxation energy include that rebonding, which may have a barrier.", "from the edges of Si₀.₂₅Ge₀.₇₅, eV": {"over_valence": 0.24, "under_conduction": 0.6}, "from the edges of amorphous SiO₂, eV": {"over_valence": 4.62, "under_conduction": 2.86}, "at the fixed atoms of charge 0": {"vertical_level_eV": 0.87, "relaxation_energy_eV": 0.63}, "eV in a cell of twice the area": 0.28}}], "U = E(q+1) + E(q−1) − 2E(q), in eV, by q": {"0": {"HSE06": -0.04, "HISS": 0.26, "TASK": 0.13, "r²SCAN": 0.05}}, "charge_states": [{"charge": "+1", "formation_energy_eV": {"HSE06": 0.9, "HISS": 0.75, "r²SCAN": 1.04}, "in_HSE06": {"net_spin_moment_mu_B": 0, "atoms": [{"atom": "H213", "bonds_angstrom": {"Si10": 1.592, "Si1": 1.608}, "bond_angles_degrees": [139.3], "iao_charge": -0.18}, {"atom": "Si1", "bonds_angstrom": {"O208": 1.594, "O144": 1.596, "H213": 1.608, "Ge9": 2.296}, "bond_angles_degrees": [94.0, 101.2, 105.7, 113.2, 118.4, 119.1], "iao_charge": 1.31, "iao_charge_in_the_clean_stack": 1.06}, {"atom": "Si10", "bonds_angstrom": {"H213": 1.592, "O110": 1.641, "Ge18": 2.386, "Ge19": 2.456}, "bond_angles_degrees": [93.1, 97.8, 101.7, 110.6, 116.6, 127.4], "iao_charge": 0.79, "iao_charge_in_the_clean_stack": 0.54}], "new_bonds_angstrom": {"Si1–H213": 1.61, "Si10–H213": 1.59}, "broken_bonds_angstrom": {"Si1–Si10": 3.0}, "largest_move_of_a_host_atom_angstrom": {"within 5 Å": 0.36, "beyond": 0.09}, "included_correction_for_periodic_images_eV": 0.05, "near_atoms_angstrom": {"H213": [-1.03, -1.64, 0.96], "O208": [-1.63, -0.79, -1.29], "O168": [1.43, 1.34, -1.51], "Si2": [1.79, 1.79, 0.04], "Si1": [-2.31, -1.37, 0.02], "Ge13": [2.71, -0.09, 1.24], "Ge12": [-0.09, 2.78, 1.2], "Si10": [-0.03, -2.82, 1.32], "O110": [0.55, -3.1, -0.19], "Ge18": [1.3, -1.42, 2.73], "Ge17": [-1.51, 1.36, 2.66], "Si121": [-1.94, -0.76, -2.89], "Ge9": [-3.29, 0.1, 1.5], "O164": [-0.9, 0.21, -3.59], "Si138": [2.14, 1.54, -2.96], "Si26": [-0.15, -0.05, 4.09], "O144": [-2.98, -2.8, -0.2], "Ge5": [3.68, -1.87, -0.19], "Ge19": [-1.46, -4.29, 2.67]}}, "change of HSE06's formation energy in a cell of twice the area, eV": 0.01, "higher_forms_without_the_electronic_search": {"r²SCAN": [{"eV_higher": 0.26, "net_spin_moment_mu_B": 0, "new_bonds_angstrom": {"Si6–H213": 1.56, "Ge9–H213": 1.73}, "broken_bonds_angstrom": {"Si6–Ge9": 3.05}}, {"eV_higher": 0.37, "net_spin_moment_mu_B": 0, "new_bonds_angstrom": {"Si2–H213": 1.48}, "broken_bonds_angstrom": {"Si2–Si7": 4.27}}, {"eV_higher": 0.43, "net_spin_moment_mu_B": 0, "new_bonds_angstrom": {"Ge9–H213": 1.64, "Ge17–H213": 1.69}, "broken_bonds_angstrom": {"Ge9–Ge17": 3.31}}, {"eV_higher": 0.48, "net_spin_moment_mu_B": 0, "new_bonds_angstrom": {"Si1–H213": 1.54, "Ge9–H213": 1.65}, "broken_bonds_angstrom": {"Si1–Ge9": 2.96}}, {"eV_higher": 0.76, "net_spin_moment_mu_B": 0, "new_bonds_angstrom": {"O163–H213": 0.98}}]}}, {"charge": "0", "formation_energy_eV": {"HSE06": 1.17, "HISS": 1.06, "r²SCAN": 1.07}, "in_HSE06": {"net_spin_moment_mu_B": 1, "atoms": [{"atom": "H213", "bonds_angstrom": {"Si2": 1.484}, "iao_charge": -0.14}, {"atom": "Si7", "bonds_angstrom": {"O180": 1.667, "Ge16": 2.325, "Si15": 2.334}, "bond_angles_degrees": [105.4, 109.2, 130.4], "iao_charge": 0.51, "iao_charge_in_the_clean_stack": 0.5}, {"atom": "Si2", "bonds_angstrom": {"H213": 1.484, "O168": 1.632, "Ge13": 2.382, "Ge12": 2.39}, "bond_angles_degrees": [97.5, 101.2, 105.6, 115.9, 116.2, 116.4], "iao_charge": 0.72, "iao_charge_in_the_clean_stack": 0.57}], "new_bonds_angstrom": {"Si2–H213": 1.48}, "broken_bonds_angstrom": {"Si2–Si7": 3.77}, "largest_move_of_a_host_atom_angstrom": {"within 5 Å": 1.05, "beyond": 0.28}, "hirshfeld_spins": {"Si7": 0.49, "Si15": 0.08}, "hyperfine_couplings_MHz": [{"atom": "Si7", "isotope": "Si-29", "isotropic": -349.5, "principal_values": [-466.5, -294.0, -287.9]}, {"atom": "Si15", "isotope": "Si-29", "isotropic": -45.5, "principal_values": [-58.2, -42.4, -36.0]}, {"atom": "O180", "isotope": "O-17", "isotropic": -15.7, "principal_values": [-40.2, -3.7, -3.2]}, {"atom": "Ge23", "isotope": "Ge-73", "isotropic": -28.1, "principal_values": [-33.2, -25.9, -25.3]}], "localised_orbitals": [{"eV": 0.93, "spin": "down", "filling": 0.0, "share_on_the_near_atoms": 0.59, "largest_shares": {"Si7": 0.32, "Si15": 0.09, "Ge23": 0.05}}], "included_correction_for_periodic_images_eV": 0.0, "near_atoms_angstrom": {"H213": [0.0, 0.0, 0.0], "Si2": [1.02, 1.08, 0.04], "O208": [-1.67, -0.93, -1.31], "O168": [1.36, 1.43, -1.51], "Si1": [-2.07, -1.6, 0.11], "Si10": [-0.24, -2.65, 1.14], "Ge13": [2.69, -0.11, 1.25], "Ge12": [-0.16, 2.77, 1.25], "O110": [0.58, -3.13, -0.22], "Ge18": [1.18, -1.44, 2.67], "Ge17": [-1.59, 1.38, 2.72], "Ge9": [-3.15, -0.01, 1.43], "Si121": [-1.95, -0.82, -2.88], "O164": [-0.87, 0.16, -3.53], "Si138": [2.14, 1.59, -2.9], "Si26": [-0.18, -0.03, 4.09], "Ge5": [3.68, -1.88, -0.17], "Si7": [3.9, 3.49, 0.11], "O180": [4.56, 3.28, -1.41], "Si15": [2.89, 5.37, 1.06], "Ge16": [5.4, 2.72, 1.71]}}, "change of HSE06's formation energy in a cell of twice the area, eV": -0.01, "higher_forms_without_the_electronic_search": {"HSE06": [{"eV_higher": 0.27, "net_spin_moment_mu_B": 1, "new_bonds_angstrom": {"Si10–H213": 1.5}, "broken_bonds_angstrom": {"Si10–Ge19": 3.7}}, {"eV_higher": 0.33, "net_spin_moment_mu_B": 1, "new_bonds_angstrom": {"Si1–H213": 1.51}, "broken_bonds_angstrom": {"Si1–Si10": 3.24}}], "r²SCAN": [{"eV_higher": 0.31, "net_spin_moment_mu_B": 1, "new_bonds_angstrom": {"Si10–H213": 1.5}, "broken_bonds_angstrom": {"Si10–Ge19": 3.65}}, {"eV_higher": 0.39, "net_spin_moment_mu_B": 1, "new_bonds_angstrom": {"Ge12–H213": 1.57}, "broken_bonds_angstrom": {"Ge12–Ge20": 3.01}}, {"eV_higher": 0.82, "net_spin_moment_mu_B": 1, "new_bonds_angstrom": {"Ge9–H213": 1.59}, "broken_bonds_angstrom": {"Ge9–Ge22": 3.07}}, {"eV_higher": 0.91, "net_spin_moment_mu_B": 1, "new_bonds_angstrom": {"Ge17–H213": 1.64}}]}}, {"charge": "−1", "formation_energy_eV": {"HSE06": 1.41, "HISS": 1.63, "r²SCAN": 1.16}, "in_HSE06": {"net_spin_moment_mu_B": 0, "atoms": [{"atom": "H213", "bonds_angstrom": {"Si10": 1.508}, "iao_charge": -0.17}, {"atom": "Si10", "bonds_angstrom": {"H213": 1.508, "O110": 1.654, "Si1": 2.302, "Ge18": 2.405}, "bond_angles_degrees": [93.9, 95.4, 101.6, 108.2, 121.8, 125.9], "iao_charge": 0.61, "iao_charge_in_the_clean_stack": 0.54}, {"atom": "Ge19", "bonds_angstrom": {"Si28": 2.428, "Ge11": 2.466, "Ge25": 2.493}, "bond_angles_degrees": [97.8, 99.3, 102.1], "iao_charge": -0.24, "iao_charge_in_the_clean_stack": -0.1}], "new_bonds_angstrom": {"Si10–H213": 1.51}, "broken_bonds_angstrom": {"Si10–Ge19": 3.24}, "largest_move_of_a_host_atom_angstrom": {"within 5 Å": 1.03, "beyond": 0.37}, "included_correction_for_periodic_images_eV": -0.01, "near_atoms_angstrom": {"H213": [0.6, -0.64, -0.11], "Si10": [0.09, -1.89, 0.55], "O208": [-1.99, -0.66, -1.32], "O168": [1.49, 1.38, -1.46], "Si2": [1.84, 1.79, 0.11], "Si1": [-2.13, -1.5, 0.07], "Ge12": [-0.08, 2.77, 1.24], "Ge13": [2.75, -0.07, 1.34], "O110": [0.64, -3.06, -0.48], "Ge18": [1.18, -1.44, 2.64], "Ge17": [-1.55, 1.36, 2.68], "Ge9": [-3.21, -0.01, 1.5], "Si121": [-2.07, -0.73, -2.91], "O164": [-0.91, 0.17, -3.55], "Si138": [2.17, 1.55, -2.91], "Si26": [-0.18, -0.05, 4.08], "Ge5": [3.74, -1.84, -0.14], "Ge19": [-1.28, -4.02, 2.58], "Ge25": [-2.97, -2.97, 4.09], "Ge11": [-2.8, -5.58, 1.42], "Si28": [-0.17, 5.63, 4.07]}}, "change of HSE06's formation energy in a cell of twice the area, eV": 0.04, "higher_forms_without_the_electronic_search": {"HSE06": [{"eV_higher": 0.19, "net_spin_moment_mu_B": 0, "new_bonds_angstrom": {"Si2–H213": 1.5}, "broken_bonds_angstrom": {"Si2–Si7": 3.31}}], "r²SCAN": [{"eV_higher": 0.14, "net_spin_moment_mu_B": 0, "new_bonds_angstrom": {"Si2–H213": 1.49}, "broken_bonds_angstrom": {"Si2–Si7": 3.34}}, {"eV_higher": 0.37, "net_spin_moment_mu_B": 0, "new_bonds_angstrom": {"Si6–H213": 1.51}}, {"eV_higher": 0.43, "net_spin_moment_mu_B": 0, "new_bonds_angstrom": {"Si6–H213": 1.49}}, {"eV_higher": 0.61, "net_spin_moment_mu_B": 0, "new_bonds_angstrom": {"Si10–H213": 1.69}}, {"eV_higher": 0.68, "net_spin_moment_mu_B": 0, "new_bonds_angstrom": {"Ge9–H213": 1.59}, "broken_bonds_angstrom": {"Ge9–Ge22": 3.06}}, {"eV_higher": 0.78, "net_spin_moment_mu_B": 0, "new_bonds_angstrom": {"Si6–H213": 1.58}}, {"eV_higher": 0.96, "net_spin_moment_mu_B": 0, "new_bonds_angstrom": {"Ge17–H213": 1.65}, "broken_bonds_angstrom": {"Ge17–Si26": 2.77}}, {"eV_higher": 1.1, "net_spin_moment_mu_B": 0, "new_bonds_angstrom": {"Si6–H213": 1.46}, "broken_bonds_angstrom": {"Si6–Ge9": 3.73}}]}}], "agreement_of_the_functionals": {"formation_energies_of_one_sign": "3 of 3"}, "run_times": ["r²SCAN relaxation in our DFT code, 38 runs (212 to 213 atoms): 55 to 787 s each on 16 vCPUs (AMD EPYC, Intel Xeon, Intel Xeon 6975P-C).", "search of the defect's forms with the learned potential PET-MAD, 2 runs (213 atoms): 263 to 318 s each on 16 vCPUs (AMD EPYC).", "r²SCAN single point with a search for lower states in our DFT code, 5 runs (212 to 213 atoms): 140 to 254 s each on 16 vCPUs (AMD EPYC, Intel Xeon).", "r²SCAN rough single points on the proposed forms in our DFT code, 5 runs (213 atoms): 83 to 184 s each on 16 vCPUs (AMD EPYC, AMD EPYC 9755).", "relaxations with a learned potential, and not DFT, 12 runs (213 atoms): 4 to 15 s each on one shared H100.", "HSE06 relaxation in our DFT code, 4 runs (212 to 213 atoms): 328 to 786 s each on 16 vCPUs (AMD EPYC, Intel Xeon).", "HSE06 single point with a search for lower states in our DFT code (212 atoms): 38 s on one H200.", "HSE06 relaxation in our DFT code, 2 runs (213 atoms): 394 to 533 s each on 32 vCPUs (AMD EPYC, Intel Xeon).", "HSE06 relaxation in our DFT code, 5 runs (213 to 425 atoms): 25 to 96 s each on one H100.", "HSE06 single point with a search for lower states in our DFT code, 5 runs (213 atoms): 38 to 51 s each on one H100.", "r²SCAN relaxation in our DFT code, 3 runs (212 to 213 atoms): 15 to 18 s each on one H100.", "r²SCAN single point with a search for lower states in our DFT code (213 atoms): 15 s on one H100.", "HISS single point with a search for lower states in our DFT code, 4 runs (212 to 213 atoms): 53 to 67 s each on one H100.", "TASK single point with a search for lower states in our DFT code, 3 runs (213 atoms): 12 to 20 s each on one H100.", "TASK single point with a search for lower states in our DFT code (212 atoms): 139 s on 16 vCPUs (AMD EPYC).", "HSE06 relaxation in our DFT code (424 atoms): 44 s on one H200."]}